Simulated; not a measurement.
{"formula": "ScPO4", "space_group": "P6_3mc", "property": "effective masses", "method": {"name": "r²SCAN without spin–orbit coupling or phonons, as the bare bands' conductivity masses, averaged over each edge's carriers at 300 K", "program": "The DFT code and BoltzTraP2 26.3.1"}, "notes": ["A carrier's mass is the harmonic mean over directions.", "The distance to the next band is the least at one k-point, among the states within 0.1 eV of the edge.", "The remaining notes are on the crystal's structure and ground state.", "The gap in r²SCAN is typically 20 to 30% too narrow, by our tests."], "caution": "Some of these results are doubtful; see the notes after them.", "structure": {"cell": {"a": 5.696, "c": 9.265}, "sites": [["Sc", "2b", "1/3", "2/3", 0], ["P", "2b", "1/3", "2/3", 0.3759], ["O", "2b", "1/3", "2/3", 0.2108], ["O", "6c", 0.4796, 0.5204, 0.431]], "relaxed_in": "r²SCAN", "starting_structure": "a calculated one from the Open Quantum Materials Database"}, "values": {"electron_mass_mₑ": 4.2, "electron_masses_by_direction_mₑ": {"in the ab plane": 5.5, "along c": 2.9}, "electron_density_of_states_mass_mₑ": 8.3, "effective_density_of_conduction_states_at_300_K_per_cm3": 6e+20, "conduction_bottom_at": "Γ", "distance_to_the_next_conduction_band_eV": 0.08, "hole_mass_mₑ": 2.9, "hole_masses_by_direction_mₑ": {"in the ab plane": 3.1, "along c": 2.5}, "hole_density_of_states_mass_mₑ": 13, "effective_density_of_valence_states_at_300_K_per_cm3": 1.1e+21, "valence_top_at": "Γ", "distance_to_the_next_valence_band_eV": 0.0}, "ground_state": {"method": "r²SCAN", "program": "dft", "energy_above_hull_meV_per_atom": 153, "magnetic_order": "none"}, "notes_on_the_results": {"notes": ["Two bands meet at the valence top, to within 5 meV.", "The remaining notes are on the crystal's structure and ground state.", "The crystal lies 153 meV per atom above another structure of this formula, a measured one (COD 9001949) in space group I4_1/amd."], "on_the_method": {"known_error": "We have no test on bands as narrow as its electrons', whose masses depend strongly on the functional, and whose real carriers often hop as small polarons, while in our tests the holes' masses of nine semiconductors were 13% off HSE06's."}}, "run_times": {"this_property": ["r²SCAN single point with band energies (12 atoms, 48 k-points, bands at 30 k-points): 13 s on 4 vCPUs (AMD EPYC).", "r²SCAN single point with band energies, 4 runs (12 atoms, 48 k-points): from 10 s (bands at 175 k-points) to 20 s (bands at 320 k-points) on 16 vCPUs (AMD EPYC), summing to 60 s.", "BoltzTraP2, band interpolation and Boltzmann transport (12 atoms, 12 bands, 391 irreducible k-points): 11 s on 4 vCPUs (AMD EPYC).", "Together these used 18 vCPU-minutes."]}}